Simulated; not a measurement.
{"formula": "SrHfO3", "space_group": "Pnma", "property": "Seebeck coefficient against doping and temperature", "of": {"carriers": "holes"}, "method": {"name": "Boltzmann equation at a constant relaxation time, on HSE06's bands with spin–orbit coupling, as our own script fitted them to its levels and r²SCAN's", "program": "The DFT code and BoltzTraP2 26.3.1", "known_error": "In our only tests with gaps over 1 eV in r²SCAN, on three oxides and TiCoSb, whose gaps reach 2.2 eV, it fell short of all 14 measured coefficients, typically by a third. Our checks add no k-points between the lines that a note describes, so a value can occasionally be off by several times what they show, above all where many bands cross near an edge, as in a supercell."}, "notes": ["Each mass is that of one parabolic band with as many holes and the same conductivity or Seebeck coefficient.", "The values without an axis are for grains of all orientations side by side.", "While one sign of carrier conducts, the coefficient depends on how the relaxation time changes with energy, and not on its length. The second set of values has scattering in proportion to the density of states, which in doped crystals missed measurements by more, nearly always falling short, and sometimes had the wrong sign.", "Doping only moves the Fermi level in the static crystal's bands, which is crude at 10²¹ per cm³. Phonon drag and polarons are left out, and whether the crystal can be so doped or so heated isn't calculated.", "The remaining notes are on the crystal's structure and ground state.", "The gap in r²SCAN is typically 20 to 30% too narrow, by our tests.", "With spin–orbit coupling a gap in r²SCAN is usually too narrow, so it needn't be nearer the real one than the gap without."], "caution": "Some of these results are doubtful; see the notes after them.", "values": {"net_doping_per_cm3": [1e+18, 1e+19, 1e+20, 1e+21], "seebeck_coefficient_microvolt_per_K": {"300 K": [773, 575, 381, 203], "600 K": [866, 668, 470, 274], "900 K": [905, 706, 508, 310]}, "seebeck_coefficient_with_scattering_by_density_of_states_microvolt_per_K": {"300 K": [580, 382, 196, 93], "600 K": [760, 562, 367, 197], "900 K": [844, 646, 448, 261]}, "seebeck_coefficient_by_axis_microvolt_per_K": {"a": {"300 K": [761, 563, 372, 202], "600 K": [868, 670, 472, 278], "900 K": [908, 710, 512, 314]}, "b": {"300 K": [779, 581, 386, 203], "600 K": [869, 671, 473, 277], "900 K": [908, 709, 511, 313]}, "c": {"300 K": [779, 581, 387, 203], "600 K": [861, 663, 464, 268], "900 K": [898, 700, 501, 303]}}, "conductivity_over_relaxation_time_1e18_per_ohm_m_s": {"300 K": [0.0081, 0.081, 0.79, 7.4], "600 K": [0.0069, 0.069, 0.69, 6.8], "900 K": [0.0063, 0.063, 0.63, 6.2]}, "conductivity_over_relaxation_time_by_axis_1e18_per_ohm_m_s": {"a": {"300 K": [0.0082, 0.082, 0.8, 7.2], "600 K": [0.0069, 0.069, 0.69, 6.7], "900 K": [0.0064, 0.064, 0.64, 6.3]}, "b": {"300 K": [0.0079, 0.079, 0.78, 7.4], "600 K": [0.007, 0.07, 0.7, 6.9], "900 K": [0.0065, 0.065, 0.65, 6.4]}, "c": {"300 K": [0.0081, 0.081, 0.8, 7.6], "600 K": [0.0069, 0.069, 0.69, 6.8], "900 K": [0.0061, 0.061, 0.61, 6.0]}}, "fermi_level_below_the_valence_band_top_eV": {"300 K": [-0.14, -0.08, -0.02, 0.05], "600 K": [-0.37, -0.25, -0.13, -0.01], "900 K": [-0.62, -0.44, -0.26, -0.07]}, "conductivity_mass_in_electron_masses": {"300 K": [3.5, 3.5, 3.6, 3.8], "600 K": [4.1, 4.1, 4.1, 4.2], "900 K": [4.5, 4.5, 4.5, 4.5]}, "seebeck_mass_in_electron_masses": {"300 K": [8.7, 8.7, 9.0, 9.8], "600 K": [9.0, 9.0, 9.0, 8.9], "900 K": [8.1, 8.1, 8.0, 8.0]}, "highest_power_factor_over_relaxation_time_1e10_W_per_m_K2_s": {"300 K": 30, "600 K": 51, "900 K": 60}, "doping_at_that_power_factor_per_cm3": {"300 K": 1e+21, "600 K": 1e+21, "900 K": 1e+21}, "seebeck_coefficient_at_that_power_factor_microvolt_per_K": {"300 K": 203, "600 K": 274, "900 K": 310}, "gap_of_these_bands_eV": 5.75}, "structure": {"cell": {"a": 5.798, "b": 8.164, "c": 5.768}, "sites": [["Sr", "4c", 0.0264, 0.25, 0.4943], ["Hf", "4a", 0, 0, 0], ["O", "4c", 0.4849, 0.25, 0.5694], ["O", "8d", 0.2176, 0.5365, 0.7175]], "relaxed_in": "r²SCAN", "starting_structure": "a calculated one from the Materials Project"}, "ground_state": {"method": "r²SCAN", "program": "dft", "energy_above_hull_meV_per_atom": 0, "magnetic_order": "none"}, "notes_on_the_results": {"notes": ["The bands are r²SCAN's, corrected by a fit to HSE06's own levels at 38 k-points. Near the edges the fit misses a point that is left out of it by about 4 meV, on average.", "The bands have a gap of 5.75 eV, against a gap of 4.67 eV in r²SCAN with spin–orbit coupling.", "Within 0.3 eV of their top, the valence bands have maxima at Γ (one valley), at the zone-boundary point k = (0.5, 0, 0.5) (one valley, shared by 2 bands, 0.05 eV lower), at Γ (one valley, 0.12 eV lower), at the zone-boundary point k = (0, 0.5, 0) (one valley, 0.15 eV lower) and further off at other points. Here k is in the reciprocal axes of the conventional cell. Valleys with a barrier of under 15 meV between them count as one. Where two bands cross, the interpolation can make the crossing look like a valley.", "The sums count the calculated bands' states within 1.2 eV of the band edges, with BoltzTraP2's limit on the Fermi function's argument (fd._FD_XMAX) set to 60. For the second set, our script finds the mean squared velocity at each energy in bins of 0.005 meV, on up to eight randomly shifted k-meshes.", "BoltzTraP2 interpolated the bands from 560 k-points that symmetry leaves distinct, and misses further points near the edges by about 1 meV. The crystal's lattice planes lie up to 8.2 Å apart, so each k-point near a band edge was put on a line of 12 across the zone, at right angles to those planes. As a check, the sums were repeated with lines of half as many, and with a Fourier series that is smoother from one line to the next, each time with other random shifts. That changes the given tables of Seebeck coefficients and conductivities by 4% or less, with a coefficient's size taken as at least 86 μV/K and at most 500.", "The highest power factor is sought among the dopings of 10¹⁷ to 10²¹ per cm³ that give the coefficient the carriers' own sign, and leave the Fermi level within 0.5 eV of the gap. At 300, 600 and 900 K it is still rising at one of those limits."]}, "run_times": {"this_property": ["r²SCAN+SOC single point with band energies, 13 runs (20 atoms, 36 k-points): from 17 s (bands at 8 k-points) to 57 s (bands at 64 k-points) on 16 vCPUs, summing to 9.1 min.", "Gaussian-process model of a hybrid's correction to the bands, 3 runs: 1 to 2 s each on 4 vCPUs (AMD EPYC), summing to 4 s.", "HSE06+SOC single point with band energies, 5 runs (20 atoms, 18 k-points, bands at 6 k-points, light settings): 73 to 84 s each on 32 vCPUs (AMD EPYC), summing to 6.6 min.", "BoltzTraP2, band interpolation and Boltzmann transport, 3 runs (20 atoms, 21 bands): from 43 s (370 irreducible k-points) to 53 s (560 irreducible k-points) on 4 vCPUs (Intel Xeon), summing to 2.4 min.", "BoltzTraP2, band interpolation and search for valleys (20 atoms, 21 bands, 185 irreducible k-points): 2 s on 4 vCPUs (Intel Xeon).", "Together these used 6.1 vCPU-hours."]}}